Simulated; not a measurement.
{"formula": "Tl3Sc3NpSe8", "space_group": "R-3m", "property": "magnetic ordering temperature, exchange couplings and magnons", "method": {"name": "r²SCAN linear response, with a classical Monte Carlo", "program": "The DFT code and UppASD 6.0.2", "known_error": "Our tests had too few crystals with such spins to give its error."}, "notes": ["These values belong to the calculated collinear order, which may well not be the real one, and another order would have others.", "The spins are turned slightly, with all the electrons free to relax, and the energy is mapped on E = −Σ J e·e over pairs of unit vectors, so a positive J favours parallel spins.", "The response is on a k-mesh of 36 points, with 312 empty bands and a smearing of 0.05 eV.", "The Curie–Weiss temperature is much rougher than an ordering temperature, and can have the wrong sign where couplings compete.", "With the same couplings, quantum spins S would have mean-field and Curie–Weiss temperatures (S + 1)/S times as large as these classical ones.", "The remaining notes are on the crystal's structure and ground state.", "A partly filled 5f shell has several states in r²SCAN, and a calculation can end in one that is up to 0.1 eV per atom above the lowest, with another gap and another ranking of the magnetic orders.", "The ground state's moments on neptunium are the spins alone, without the orbital moments that spin–orbit coupling brings. The real moments on neptunium, and their order, may be quite different, or they may vanish.", "r²SCAN puts the filled 5f levels of neptunium too high and the empty ones too low, so the real gap may be much wider than r²SCAN's. The ground state leaves out spin–orbit coupling, which may narrow or close its gap.", "r²SCAN+rVV10 can choose the wrong magnetic order, or give one to a crystal that really has none."], "caution": "Some of these results are doubtful; see the notes after them.", "values": {"neel_temperature_K": null}, "structure": {"cell": {"a": 7.906, "c": 23.029}, "sites": [["Tl", "9d", 0.5, 0, 0.5], ["Sc", "9e", 0.5, 0, 0], ["Np", "3a", 0, 0, 0], ["Se", "6c", 0, 0, 0.2684], ["Se", "18h", 0.1611, 0.8389, 0.5998]], "relaxed_in": "r²SCAN+rVV10", "starting_structure": "a calculated one from the Alexandria database"}, "ground_state": {"method": "r²SCAN+rVV10", "program": "dft", "energy_above_hull_meV_per_atom": 18, "magnetic_order": "antiferromagnetic", "kind_of_order_is_decided_in_this_method": false}, "notes_on_the_results": {"notes": ["Because of the f moments of Np, none of the figures below is given as a value.", "In this calculation it is an insulator. Its spins are Np 3.01 μB, with what they induce around them. Spin–orbit coupling is left out, and the functional describes the f moments of Np badly, so what follows may be far from the truth.", "The chief couplings in meV, each with the first atom's number of such neighbours and how their spins lie: Np–Np −0.58 (6 at 7.91 Å, 67% opposed).", "All of one atom's couplings add up to: Np +1.16 meV. In such a sum each counts as positive where it favours this order. The model fades them out between 7 and 14 Å, and each sum is of the faded ones, though the chief couplings are given whole. Pairs that the crystal's symmetry relates have different couplings in this order, which no Heisenberg model on a rigid lattice would give. The couplings are therefore averaged, and then add up to: Np +1.11 meV. In the model, parallel spins lie 2.2 meV per spin above this order, with the structure held.", "Cooled in UppASD, the model ends in a spiral or canted state, 0.27 meV per spin below this order. That gain is 32.9% of the cooled state's energy. In that state the Np–Np pairs at 7.91 Å that are parallel in this order have a mean cosine of −0.50, and the Np–Np pairs at 7.91 Å that are opposed in this order have a mean cosine of −0.50. That is for the averaged couplings. With those that were calculated, a small turn lowers this order's energy markedly, so a canted state or another order may lie lower.", "In a classical Monte Carlo (UppASD) the cooled state orders at 2.0 K, against 6.4 K in mean field. That state isn't the collinear order that was calculated. Couplings from small turns may not hold so far from the calculated order, so they suggest only that turning some spins would lower it. In one direction its order has next to no stiffness, since its layers or chains are hardly coupled or since couplings cancel, and a lone layer or chain of such spins never quite orders. So the Monte Carlo's figure is only an estimate: the temperature at which the order spreads across the finite sample that was simulated, or across one of its layers. Whether and where the real crystal orders would depend on its anisotropy and on quantum fluctuations, which are left out. The Curie–Weiss temperature is −13 K for these classical spins.", "In our tests this response put near neighbours' couplings up to about 4 meV too far in favour of the order that it started from. With couplings as weak as these, that can decide whether the order is stable, and raise its temperature and its magnons' energies and speeds.", "The remaining notes are on the crystal's structure and ground state.", "The magnetic order is undecided, since the states that were compared may fill their orbitals differently."]}, "run_times": {"this_property": ["r²SCAN single point (30 atoms, 18 k-points, spin-polarised, light settings): 91 s on 16 vCPUs (Intel Xeon).", "r²SCAN single point with exchange couplings (30 atoms, 36 k-points, spin-polarised): 8.8 min on 32 vCPUs (Intel Xeon).", "UppASD, classical Heisenberg Monte Carlo temperature scan with the model's ground state (2 spins and 24 couplings per cell, supercells of some thousands of spins): 27 s on 16 vCPUs (AMD EPYC).", "Together these used 5.2 vCPU-hours."]}}